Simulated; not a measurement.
{"formula": "LuPd", "space_group": "Pm-3m", "property": "an error bar on a formation energy", "method": {"name": "BEEF-vdW's ensemble, starting from the crystal as relaxed in r²SCAN", "program": "VASP 6.6.1", "settings": {"compare": "elements"}, "run_in": "BEEF-vdW", "as_run": ["Energies in BEEF-vdW, by VASP. Each spread is one standard deviation over its ensemble of functionals, with the structures and densities held.", "The crystal was relaxed again in BEEF-vdW, without spin, as its ground state had no moments, and its volume grew by 4.7%."], "by_quantity": ["formation energy: BEEF-vdW, with its ensemble's spread"], "in_general": "The crystal, its elements and competing phases are relaxed in BEEF-vdW, a trained functional with an ensemble of variants (Wellendorff et al., 2012). Of our 124 nonmagnetic compounds, 65% had a measured enthalpy within one spread. BEEF-vdW's formation enthalpies were 0.18 eV per atom too shallow for insulators, 0.12 for carbides, nitrides and borides, and about right for intermetallics. The spread misses errors that all variants share, as in NiO. VASP gives the energies, their parts, forces and stresses, and ASE makes the ensemble's members from the parts. Our own scripts step the structures to their minima, take differences between phases, and work out the members' spread and shares."}, "notes": ["Energies in BEEF-vdW, by VASP. Each spread is one standard deviation over its ensemble of functionals, with the structures and densities held.", "It wasn't set against any competing phase."], "values": {"formation_energy_in_BEEF-vdW_in_eV_per_atom": -0.9, "spread_of_the_formation_energy_over_BEEF-vdW's_ensemble_in_eV_per_atom": 0.094}, "structure": {"cell": {"a": 3.416}, "sites": [["Lu", "1a", 0, 0, 0], ["Pd", "1b", 0.5, 0.5, 0.5]], "relaxed_in": "r²SCAN", "starting_structure": "a measured one from the Crystallography Open Database"}, "notes_on_the_results": {"notes": ["The crystal was relaxed again in BEEF-vdW, without spin, as its ground state had no moments, and its volume grew by 4.7%.", "Formation energy: −0.900 eV per atom, with a spread of 0.094, from hcp Lu (space group P6_3/mmc) and fcc Pd (space group Fm-3m, ferromagnetic in BEEF-vdW, unlike the real metal)."], "on_the_method": {"uncertainty_of_the_calculation": {"formation energy": "0.09 eV per atom"}}}, "run_times": {"this_calculation": ["VASP, BEEF-vdW single point (2 atoms, 108 k-points, light settings): 12 s on 16 vCPUs (AMD EPYC).", "The learned potential PET-OMat, finite-difference Hessian to precondition DFT's relaxation, 2 runs (2 atoms): 7 s each on 4 vCPUs (AMD EPYC).", "VASP, BEEF-vdW relaxation, 2 runs (2 atoms, 3 steps): 56 s (1,372 k-points) and 89 s (2,916 k-points) on 16 vCPUs (AMD EPYC).", "VASP, BEEF-vdW single point with its error ensemble, 3 runs: from 33 s (2 atoms, 2,916 k-points) to 73 s (2 atoms, 2,250 k-points) on 16 vCPUs (AMD EPYC), summing to 2.6 min.", "Together these used 84 vCPU-minutes."]}}